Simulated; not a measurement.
{"formula": "Sr2PdAlO6", "space_group": "I4/m", "property": "Bader charges", "method": {"name": "r²SCAN, with Bader's analysis of the density", "program": "our DFT code", "known_error": "In our tests on over 100 crystals, our DFT code's and VASP's mean charges of an element differed by 0.01 e in the median, and by about 0.3 e at most, in perchlorates, where our DFT code's match a calculation with all the electrons."}, "notes": ["A Bader charge is not an oxidation state: in a salt it's usually smaller, and in an alloy it also counts how the atoms share the space.", "Our own script averages the atoms' charges, and gives any maximum of the density on a bond between two like atoms of a non-metal or metalloid to those atoms.", "Electrons between the atoms, as in an electride, count as an atom's unless the density has a maximum there.", "The remaining notes are on the crystal's structure and ground state.", "Without a U, r²SCAN can turn an insulating oxide or halide with moments into a metal.", "r²SCAN can give a metal moments that are too large, or that the real one lacks, and can choose the wrong order."], "caution": "The crystal's structure or ground state is in some doubt; see the notes after the results.", "values": {"mean_charges_e": {"Sr": 1.63, "Pd": 1.63, "Al": 2.6, "O": -1.25}, "mean_basin_volumes_Å3": {"Sr": 15.0, "Pd": 10.0, "Al": 3.1, "O": 11.9}}, "structure": {"cell": {"a": 5.438, "c": 7.762}, "sites": [["Sr", "4d", 0, 0.5, 0.25], ["Pd", "2a", 0, 0, 0], ["Al", "2b", 0, 0, 0.5], ["O", "4e", 0, 0, 0.2544], ["O", "8h", 0.2311, 0.2797, 0]], "relaxed_in": "r²SCAN", "starting_structure": "a calculated one from the Alexandria database"}, "ground_state": {"method": "r²SCAN", "program": "our DFT code", "energy_above_hull_meV_per_atom": 65, "magnetic_order": "ferromagnetic"}, "notes_on_the_results": {"notes": ["The remaining notes are on the crystal's structure and ground state.", "The Pd ions lie on a symmetry axis and, by a rough count from the net moment, may have their d level partly filled. Uniform strains that split it led to no clearly lower state, but no run started from a Jahn–Teller distortion that alternates from ion to ion. So r²SCAN could have missed a gap that needs such a distortion, or an order of the orbitals or charges."]}, "run_times": {"this_property": ["Our DFT code, r²SCAN single point with Bader charges (10 atoms, 1,024 k-points, spin-polarised): 33 s on 16 vCPUs (Intel Xeon)."]}}